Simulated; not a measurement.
{"formula": "ScNiRuAl", "space_group": "F-43m", "property": "relaxed structure and formation energy", "method": {"name": "r²SCAN", "program": "dft", "known_error": "On alloys and other crystals with few anions or none in our tests, it missed measured formation enthalpies by 0.05 eV per atom and volumes by 1.5% on average. Its competing phases and elements may have used any of our builds. Put on one zero, their energies agreed within 0.13 meV per atom in nine of ten, but about one magnetic run in fifty ended in another state."}, "notes": ["A learned potential took the relaxation's first steps, and DFT finished it. No distortion of lower symmetry was looked for, except any that an order of spins or orbitals brings, so the crystal may be unstable against one.", "The hull is built from a list of measured and predicted phases of these elements, in the same method. Most of those were relaxed by a learned potential and then loosely by DFT, which in a few left the potential's cell as it was.", "In our tests the cohesive energies of 22 transition metals missed by 0.4 eV per atom on average, and a compound carries its elements' errors in proportion.", "The states at the Fermi level are averaged over about 0.1 eV.", "Our list of phases has no other structure of this formula, so none was compared."], "values": {"formation_energy_eV_per_atom": -0.674, "energy_above_hull_meV_per_atom": 8, "cohesive_energy_eV_per_atom": 5.32, "band_gap_eV": 0.0, "states_at_fermi_level_per_eV_per_atom": 0.17, "unenhanced_sommerfeld_coefficient_mJ_per_K2_per_mol_of_atoms": 0.41, "density_g_per_cm3": 6.81, "volume_Å3_per_atom": 14.12, "magnetic_order": "none", "dimensions_of_bonding": 3, "is_polar": false, "nearest_neighbours_Å": {"Ni–Al": 2.64, "Sc–Ni": 2.64, "Sc–Ru": 2.64}, "neighbours": {"Sc": "4 Ni at 2.64 Å, 4 Ru at 2.64 Å and 6 Al at 3.04 Å", "Ni": "4 Sc at 2.64 Å, 4 Al at 2.64 Å and 6 Ru at 3.04 Å", "Ru": "4 Sc at 2.64 Å, 4 Al at 2.64 Å and 6 Ni at 3.04 Å", "Al": "4 Ni at 2.64 Å, 4 Ru at 2.64 Å and 6 Sc at 3.04 Å"}, "lowest_mixture_of_other_formulas": [{"formula": "NiRuAl2", "space_group": "P4/mmm", "share_of_atoms": 0.5, "formation_energy_eV_per_atom": -0.778, "structure_is_from": "OQMD"}, {"formula": "Sc2NiRu", "space_group": "P4/mmm", "share_of_atoms": 0.5, "formation_energy_eV_per_atom": -0.584, "structure_is_from": "OQMD"}], "energy_above_that_mixture_meV_per_atom": 8}, "structure": {"cell": {"a": 6.09}, "sites": [["Sc", "4a", 0, 0, 0], ["Ni", "4c", 0.25, 0.25, 0.25], ["Ru", "4d", 0.75, 0.75, 0.75], ["Al", "4b", 0.5, 0.5, 0.5]], "relaxed_in": "r²SCAN", "before_relaxation": {"source": "a calculated one from the Open Quantum Materials Database", "space_group": "F-43m", "cell": {"a": 6.117}, "sites": [["Sc", "4a", 0, 0, 0], ["Ni", "4c", 0.25, 0.25, 0.25], ["Ru", "4d", 0.75, 0.75, 0.75], ["Al", "4b", 0.5, 0.5, 0.5]]}}, "notes_on_the_results": {"notes": ["The formation energy is relative to hcp Sc (ferromagnetic in r²SCAN, unlike the real metal; the moments lower that metal by about 40 meV per Sc atom), ferromagnetic fcc Ni, hcp Ru and fcc Al.", "No lower state came from starting with parallel or opposed spins.", "Its electrons could fill whole bands, but these overlap the next by at least 0.73 eV."]}, "run_times": {"relaxation_and_ground_state": ["The learned potential PET-OMat, first guess at the structure, which DFT may not use (4 atoms): 8 s on 4 vCPUs (AMD EPYC).", "r²SCAN single point, 7 runs: from 4 s (4 atoms, 8×8×8 k-mesh, light settings) to 13 s (8 atoms, 256 k-points, spin-polarised, light settings) on 4 vCPUs (AMD EPYC), summing to 53 s.", "r²SCAN relaxation, 2 runs (4 atoms, 4 steps): 8 s (9×9×9 k-mesh) and 18 s (16×16×16 k-mesh) on 4 vCPUs (AMD EPYC).", "r²SCAN single point with band energies (4 atoms, 9×9×9 k-mesh, bands at 132 k-points): 8 s on 4 vCPUs (AMD EPYC).", "Together these used 6.3 vCPU-minutes."]}}